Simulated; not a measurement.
{"formula": "CaAgBi", "space_group": "P6_3mc", "property": "relaxed structure and formation energy", "method": {"name": "r²SCAN+rVV10", "program": "dft", "known_error": "On compounds with a large volume per atom in our tests, it missed measured formation enthalpies by 0.06 eV per atom and volumes by 1.7% on average."}, "notes": ["A learned potential took the relaxation's first steps, and DFT finished it. No distortion of lower symmetry was looked for, except any that an order of spins or orbitals brings, so the crystal may be unstable against one.", "The values with spin–orbit coupling rest on a further run, with no atom moved. All the others leave it out. In our tests on four compounds of Pb, formation energies lay 0.12 eV per atom below measured enthalpies on average without the coupling, and 0.03 below with it.", "The hull is built from a list of measured and predicted phases of these elements, in the same method. Most of those were relaxed by a learned potential and then loosely by DFT, which in a few left the potential's cell as it was.", "In our tests the cohesive energies of 22 transition metals missed by 0.4 eV per atom on average, and a compound carries its elements' errors in proportion.", "Without spin–orbit coupling, which lowers free atoms of Tl, Pb, Bi and Po, the cohesive energy is too high.", "The formation energy is relative to fcc Ca, fcc Ag and rhombohedral Bi."], "caution": "Some of these results are doubtful; see the notes after them.", "structure": {"cell": {"a": 4.826, "c": 7.762}, "sites": [["Ca", "2a", 0, 0, 0], ["Ag", "2b", "1/3", "2/3", 0.1833], ["Bi", "2b", "1/3", "2/3", 0.7842]], "relaxed_in": "r²SCAN+rVV10", "before_relaxation": {"source": "a calculated one from the Materials Project", "space_group": "P6_3mc", "cell": {"a": 4.854, "c": 7.859}, "sites": [["Ca", "2a", 0, 0, 0], ["Ag", "2b", "1/3", "2/3", 0.1839], ["Bi", "2b", "1/3", "2/3", 0.7848]]}}, "values": {"formation_energy_eV_per_atom": -0.65, "energy_above_hull_meV_per_atom": 0, "cohesive_energy_eV_per_atom": 3.29, "band_gap_eV": 0.1, "gap_is_direct": false, "least_direct_gap_eV": 0.12, "density_g_per_cm3": 7.57, "volume_Å3_per_atom": 26.09, "magnetic_order": "none", "formation_energy_with_spin_orbit_eV_per_atom": -0.626, "band_gap_with_spin_orbit_eV": 0.0, "dimensions_of_bonding": 3, "is_polar": true, "nearest_neighbours_Å": {"Ag–Bi": 2.89, "Ca–Ag": 3.13}, "neighbours": {"Ca": "6 Ag (3 at 3.13 and 3 at 3.72 Å), 6 Bi (3 at 3.25 and 3 at 3.55 Å) and 2 Ca at 3.88 Å", "Ag": "4 Bi (3 at 2.89 and 1 at 3.10 Å) and 6 Ca (3 at 3.13 and 3 at 3.72 Å)", "Bi": "4 Ag (3 at 2.89 and 1 at 3.10 Å) and 6 Ca (3 at 3.25 and 3 at 3.55 Å)"}, "lowest_mixture_of_other_formulas": [{"formula": "Ca11Bi10", "space_group": "I4/mmm", "share_of_atoms": 0.583, "formation_energy_eV_per_atom": -0.98, "structure_is_from": "the Materials Project"}, {"formula": "Ag", "share_of_atoms": 0.333}, {"formula": "CaBi2", "space_group": "Cmcm", "share_of_atoms": 0.083, "formation_energy_eV_per_atom": -0.641, "structure_is_from": "the Materials Project"}], "energy_above_that_mixture_meV_per_atom": -25}, "measured": ["The measured Debye temperature is 185 K, from the low-temperature heat capacity, on a single crystal (Świątek, thesis, 2025)."], "notes_on_the_results": {"notes": ["With a gap as narrow as this crystal's, r²SCAN+rVV10 can put the wrong valley lowest, as it does in Ge.", "Another structure of this formula, one built by analogy with a form of CaAgAs, in space group P-62m, is level with the crystal, and has nearly the same volume.", "The relaxed crystal is itself among the listed phases, one from the Materials Project, and the Materials Project or the COD lists a sample in its space group.", "No moments survive from a start with parallel spins.", "The band gap is indirect, from a point near k = (0.02, 0.01, 0) to Γ. At their nearest, the two edges' k-points lie 0.04 Å⁻¹ apart. The least direct gap lies at a point near k = (0.01, 0.01, 0). Here k is in the reciprocal axes of the conventional cell.", "With spin–orbit coupling it has no gap, as the valence and conduction bands overlap by at least 0.19 eV.", "In r²SCAN+rVV10, a gap as narrow as this crystal's is often half the real one, or less."]}, "run_times": {"relaxation_and_ground_state": ["r²SCAN+rVV10 single point, 6 runs (6 atoms): from 4 s (100 k-points, light settings) to 25 s (75 k-points, spin-polarised) on 4 vCPUs, summing to 63 s.", "r²SCAN+rVV10 relaxation (6 atoms, 144 k-points, 4 steps): 35 s on 4 vCPUs (Intel Xeon).", "r²SCAN+rVV10 single point with band energies, 5 runs (6 atoms, 196 k-points): from 7 s (bands at 17 k-points) to 20 s (bands at 88 k-points) on 4 vCPUs, summing to 67 s.", "r²SCAN+rVV10+SOC single point with band energies (6 atoms, 100 k-points, bands at 9 k-points): 47 s on 4 vCPUs (Intel Xeon 6975P-C).", "Together these used 14 vCPU-minutes."]}}